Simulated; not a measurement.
{"material": "amorphous SiO₂/largely crystalline HfO₂ with an oxide layer of 75% W and 25% Lu", "family": "dipole layers between amorphous silica and largely crystalline hafnia", "design": {"dopant": "Lu", "codopant": "W", "share": 75}, "added_cations_1e14_per_cm2": {"Lu": 1.81, "W": 5.44}, "method": "Learned potentials made this structure. NEP89 quenched the two films, and PET-MAD relaxed them, and then, with every mass set to 25 u, melted the middle of the stack at 5000 K, held it at 3200 K for 4.5 ps, cooled it to 1400 K in 9 ps and then to 100 K, and relaxed it. r²SCAN at 500 eV (PAW, Γ point, dipole correction) then relaxed it for up to 12 steps, towards 0.12 eV/Å. Atoms tagged 0 stayed where the potentials put them, and those tagged 2 moved as one body. The undoped stacks' and crystalline oxides' values were calculated beforehand in the DFT code, with the same PAW files. A threshold shift is the vacuum step of a blank, which is the same stack with a layer of HfO₂, less this stack's.", "check_against_measurements": "This method missed its check: for six elements, differences between mean shifts were 0.32 V off, where 0.25 was allowed and predicting no change gives 0.44. That supports a large change's direction, and not its size. The other quantities are unchecked. No measured shift was compared for Lu. No measured shift was compared for W.", "limits": "There is no silicon channel, gate metal or fixed charge, and the layer was put at the interface by hand. The potentials have no explicit long-range electrostatics. PET-MAD's energies favour large dipoles more than r²SCAN's do, so it probably exaggerates differences between layers. The slab's free faces can set its gap. The melt's height is fixed by an assumed volume for each oxide, which the added thickness mostly repeats.", "note": "This is one small glass. Its step scatters from glass to glass by 0.6 to 1.2 V, depending on the layer, so only the mean of many is a prediction. A state's shares are as the DFT code divides it among the atoms, and another division would give other shares.", "zero_of_the_shifts": "The blank only adds HfO₂ to HfO₂, which should shift nothing, yet its vacuum step lies 0.26 ± 0.05 V from that of the stack with no layer, for an unknown cause. So the zero of these shifts is unsure by about that much, and those from the blank were mostly more negative than the measured ones. This layer's mean shift is negative from the blank and positive from the stack with no layer, so the calculation doesn't show which way it moves a threshold.", "threshold_shift_of_all_cells_V": {"mean": -0.038, "standard_error": 0.074, "cells": 126, "mean_from_the_stack_with_no_layer": 0.243}, "r2SCAN": {"vacuum_step_hafnia_less_silica_eV": -1.868, "slab_gap_eV": 2.997, "highest_filled_state_shares": {"O": 0.95, "Si": 0.0, "Hf": 0.0, "W": 0.02, "Lu": 0.03}, "lowest_empty_state_shares": {"O": 0.39, "Si": 0.0, "Hf": 0.05, "W": 0.55, "Lu": 0.01}, "threshold_shift_V": 0.723, "largest_force_left_eV_per_angstrom": 0.098, "dopants": {"Lu": {"effective_coordination_number": 5.28, "oxygen_bond_angstrom": 2.207, "share_of_its_oxygens_on_Si": 0.2, "share_of_its_oxygens_on_Hf": 0.3}, "W": {"effective_coordination_number": 4.14, "oxygen_bond_angstrom": 1.807, "share_of_its_oxygens_on_Si": 0.08, "share_of_its_oxygens_on_Hf": 0.5}}, "Si_O_Si_bridges": 46, "oxygens_on_one_Si": 4, "O_O_bonds": 0}, "structure_from_the_learned_potentials": {"cell_angstrom": [10.5, 10.5, 30.0], "elements": "O O O O O O O O O Si O O Si Si O Si Si Si O O O O O O O Si O O O O O Si O O O O O O O O O O Si Si Si O Si O O O Si O O O Si Si O O Si Si Si O Si O Si Si O O Si O Si Si O Hf O O Hf Hf Hf O O Hf Hf O O O O Hf O O O O Hf Hf Hf Hf Hf O O O O Hf Hf O O O Hf O Hf O O O Hf Hf O O Hf O O Hf O Hf O O O Hf Hf O O O O O O Hf O O O O O O O O O O W W W O O O O W Lu W O O O O Lu O O O W O O O O O O O O O O", "tags": "01101110110101000101001000100111001000011100110111111101000100000100111121112212122111121122111111222112222212221121222222121221111122122212111111111111111111111111111111111", "positions_angstrom": [[2.528, 2.356, 7.671], [2.814, 7.88, 10.904], [9.309, 0.049, 10.64], [9.384, 2.866, 5.398], [2.83, 2.246, 12.276], [7.092, 5.81, 16.572], [8.984, 7.363, 14.903], [5.701, 1.542, 8.056], [4.401, 2.478, 10.369], [1.638, 7.729, 9.834], [9.777, 0.232, 5.668], [0.729, 6.542, 10.44], [1.121, 2.605, 8.445], [9.556, 0.548, 12.184], [4.651, 5.591, 5.129], [5.046, 5.304, 8.283], [5.757, 1.38, 6.444], [9.751, 9.371, 9.659], [10.267, 6.33, 7.484], [8.436, 1.729, 12.447], [6.161, 8.542, 7.786], [0.676, 4.146, 8.289], [4.743, 9.028, 12.136], [8.3, 8.687, 6.117], [2.06, 7.514, 8.269], [2.782, 2.344, 6.053], [2.711, 0.035, 11.096], [6.246, 7.569, 5.343], [6.214, 5.723, 7.251], [9.057, 7.959, 10.047], [0.836, 9.135, 9.827], [9.626, 6.578, 10.658], [2.756, 3.814, 5.365], [6.211, 10.37, 5.969], [6.971, 2.103, 10.272], [10.495, 1.789, 7.604], [9.468, 9.701, 8.123], [2.093, 6.323, 5.96], [4.251, 1.66, 5.831], [4.418, 9.303, 9.522], [1.339, 2.086, 9.956], [6.508, 8.104, 10.45], [6.706, 8.83, 6.289], [8.045, 3.649, 5.985], [3.653, 9.26, 10.97], [5.693, 2.15, 12.572], [3.29, 5.213, 5.947], [7.153, 8.135, 13.014], [0.542, 1.171, 12.245], [4.811, 6.644, 9.155], [4.313, 2.822, 11.983], [5.731, 4.075, 9.029], [6.83, 10.41, 11.734], [9.267, 6.584, 12.256], [1.117, 7.121, 6.998], [6.97, 1.509, 11.787], [1.428, 1.684, 5.404], [7.371, 4.934, 5.157], [9.78, 4.975, 8.25], [1.85, 1.382, 11.342], [6.162, 5.963, 5.646], [6.855, 2.518, 6.008], [9.676, 9.382, 6.552], [8.59, 4.231, 7.425], [10.389, 1.69, 5.972], [5.493, 8.127, 9.181], [3.717, 4.89, 7.477], [0.492, 8.458, 6.307], [6.329, 8.904, 11.853], [9.139, 5.33, 9.723], [5.69, 2.505, 9.372], [8.249, 7.043, 13.448], [3.47, 9.064, 24.871], [3.231, 4.311, 19.569], [7.316, 8.679, 17.285], [3.403, 5.483, 21.235], [1.721, 2.663, 24.441], [1.721, 7.912, 24.439], [10.446, 4.577, 19.006], [6.972, 6.623, 24.808], [10.416, 5.586, 21.038], [3.47, 5.248, 23.34], [5.221, 7.911, 24.44], [4.736, 1.139, 16.324], [1.753, 5.713, 19.185], [1.383, 3.241, 19.826], [7.035, 5.426, 21.2], [10.474, 10.498, 23.34], [10.363, 8.216, 20.826], [10.227, 5.897, 17.285], [10.468, 3.814, 24.864], [5.22, 9.378, 23.051], [1.826, 1.408, 20.525], [5.323, 1.426, 20.764], [5.227, 6.724, 20.695], [8.538, 7.076, 17.284], [7.069, 4.047, 19.525], [5.218, 7.997, 19.058], [10.472, 6.624, 24.807], [3.472, 1.374, 24.813], [1.721, 4.128, 23.049], [6.937, 9.206, 19.161], [3.637, 9.261, 19.261], [8.723, 9.382, 23.047], [1.723, 1.401, 22.859], [8.724, 6.653, 22.853], [8.721, 2.661, 24.434], [10.472, 9.066, 24.865], [8.661, 1.442, 20.78], [6.968, 3.812, 24.86], [5.218, 1.399, 22.853], [6.972, 1.372, 24.804], [8.658, 6.808, 20.787], [1.651, 7.016, 20.756], [5.221, 6.65, 22.856], [8.692, 10.466, 19.325], [5.219, 2.662, 24.434], [8.72, 4.131, 23.046], [8.726, 1.402, 22.851], [10.47, 5.247, 23.339], [1.723, 6.65, 22.856], [6.971, 10.496, 23.338], [0.009, 0.639, 21.277], [3.471, 3.815, 24.867], [5.213, 5.104, 19.389], [6.97, 5.248, 23.339], [3.471, 10.497, 23.345], [6.904, 2.7, 21.025], [5.318, 0.089, 19.071], [10.15, 8.848, 17.38], [9.389, 4.145, 15.188], [3.464, 0.13, 21.1], [1.724, 9.376, 23.047], [8.722, 7.914, 24.436], [6.958, 0.17, 21.182], [3.471, 6.623, 24.811], [10.471, 1.373, 24.811], [5.218, 4.129, 23.045], [3.491, 7.924, 20.842], [6.971, 9.064, 24.864], [4.785, 5.353, 14.92], [6.935, 7.949, 20.843], [9.481, 9.881, 13.275], [0.028, 3.133, 17.459], [2.983, 4.492, 14.277], [9.098, 2.89, 16.42], [6.487, 4.964, 15.103], [1.405, 4.857, 13.508], [1.129, 7.987, 15.172], [9.102, 1.182, 15.884], [3.523, 3.35, 17.715], [10.361, 9.344, 19.116], [0.449, 5.884, 15.207], [4.334, 1.751, 17.855], [7.847, 3.336, 17.619], [6.719, 3.261, 15.234], [7.389, 5.644, 13.668], [9.105, 3.192, 19.905], [9.912, 9.728, 15.265], [1.635, 8.606, 19.308], [3.669, 2.654, 20.655], [2.444, 5.478, 15.733], [2.45, 9.163, 15.661], [2.956, 0.807, 18.661], [8.449, 5.597, 19.054], [1.382, 0.093, 15.602], [3.283, 8.933, 17.262], [2.908, 2.917, 14.902], [8.754, 8.002, 19.128], [4.188, 4.284, 12.685], [5.745, 2.477, 18.858], [3.624, 9.261, 14.44], [0.629, 0.441, 18.957]]}, "structure_after_r2SCAN": {"cell_angstrom": [10.5, 10.5, 30.0], "elements": "O O O O O O O O O Si O O Si Si O Si Si Si O O O O O O O Si O O O O O Si O O O O O O O O O O Si Si Si O Si O O O Si O O O Si Si O O Si Si Si O Si O Si Si O O Si O Si Si O Hf O O Hf Hf Hf O O Hf Hf O O O O Hf O O O O Hf Hf Hf Hf Hf O O O O Hf Hf O O O Hf O Hf O O O Hf Hf O O Hf O O Hf O Hf O O O Hf Hf O O O O O O Hf O O O O O O O O O O W W W O O O O W Lu W O O O O Lu O O O W O O O O O O O O O O", "tags": "01101110110101000101001000100111001000011100110111111101000100000100111121112212122111121122111111222112222212221121222222121221111122122212111111111111111111111111111111111", "positions_angstrom": [[2.528, 2.356, 7.671], [2.784, 7.863, 10.905], [9.276, 0.084, 10.582], [9.384, 2.866, 5.398], [2.821, 2.211, 12.252], [6.944, 5.507, 16.375], [8.786, 7.122, 14.808], [5.701, 1.542, 8.056], [4.377, 2.422, 10.306], [1.609, 7.713, 9.832], [9.777, 0.232, 5.668], [0.692, 6.536, 10.457], [1.121, 2.605, 8.445], [9.525, 0.532, 12.138], [4.651, 5.591, 5.129], [5.046, 5.304, 8.283], [5.757, 1.38, 6.444], [9.728, 9.364, 9.656], [10.267, 6.33, 7.484], [8.424, 1.727, 12.433], [6.161, 8.542, 7.786], [0.676, 4.146, 8.289], [4.718, 9.025, 12.109], [8.3, 8.687, 6.117], [2.06, 7.514, 8.269], [2.782, 2.344, 6.053], [2.68, 0.017, 11.069], [6.246, 7.569, 5.343], [6.214, 5.723, 7.251], [9.036, 7.959, 10.08], [0.807, 9.116, 9.838], [9.583, 6.552, 10.647], [2.756, 3.814, 5.365], [6.211, 10.37, 5.969], [6.966, 2.1, 10.262], [10.495, 1.789, 7.604], [9.468, 9.701, 8.123], [2.093, 6.323, 5.96], [4.251, 1.66, 5.831], [4.379, 9.286, 9.505], [1.324, 2.09, 9.959], [6.502, 8.143, 10.422], [6.706, 8.83, 6.289], [8.045, 3.649, 5.985], [3.62, 9.243, 10.954], [5.677, 2.214, 12.53], [3.29, 5.213, 5.947], [7.081, 8.087, 12.98], [0.515, 1.139, 12.234], [4.809, 6.641, 9.159], [4.284, 2.802, 11.889], [5.721, 4.082, 9.053], [6.793, 10.424, 11.766], [9.144, 6.452, 12.223], [1.117, 7.121, 6.998], [6.958, 1.52, 11.778], [1.428, 1.684, 5.404], [7.371, 4.934, 5.157], [9.78, 4.975, 8.25], [1.814, 1.35, 11.326], [6.162, 5.963, 5.646], [6.855, 2.518, 6.008], [9.676, 9.382, 6.552], [8.59, 4.231, 7.425], [10.389, 1.69, 5.972], [5.473, 8.13, 9.166], [3.717, 4.89, 7.477], [0.492, 8.458, 6.307], [6.297, 8.914, 11.831], [9.112, 5.318, 9.703], [5.695, 2.503, 9.352], [8.046, 6.866, 13.352], [3.28, 8.783, 24.61], [3.054, 4.028, 19.333], [7.2, 8.43, 17.019], [3.217, 5.205, 20.984], [1.531, 2.382, 24.18], [1.531, 7.631, 24.178], [10.276, 4.292, 18.753], [6.782, 6.342, 24.546], [10.243, 5.313, 20.793], [3.28, 4.967, 23.079], [5.031, 7.63, 24.178], [4.572, 0.924, 16.042], [1.588, 5.432, 18.939], [1.208, 2.952, 19.559], [6.857, 5.145, 20.947], [10.284, 10.217, 23.079], [10.179, 7.947, 20.61], [10.113, 5.674, 17.05], [10.278, 3.533, 24.603], [5.029, 9.097, 22.79], [1.655, 1.123, 20.258], [5.131, 1.128, 20.496], [5.051, 6.453, 20.42], [8.407, 6.791, 17.074], [6.885, 3.762, 19.274], [5.048, 7.716, 18.772], [10.282, 6.343, 24.546], [3.282, 1.093, 24.552], [1.531, 3.846, 22.788], [6.759, 8.93, 18.884], [3.462, 8.972, 18.967], [8.533, 9.101, 22.786], [1.533, 1.12, 22.598], [8.534, 6.372, 22.592], [8.531, 2.38, 24.173], [10.282, 8.784, 24.604], [8.473, 1.171, 20.522], [6.778, 3.531, 24.599], [5.027, 1.118, 22.592], [6.782, 1.091, 24.543], [8.476, 6.521, 20.534], [1.475, 6.736, 20.501], [5.031, 6.369, 22.594], [8.505, 10.208, 19.065], [5.029, 2.381, 24.173], [8.53, 3.85, 22.785], [8.536, 1.121, 22.59], [10.28, 4.966, 23.078], [1.533, 6.368, 22.595], [6.781, 10.215, 23.077], [-0.182, 0.313, 21.003], [3.281, 3.534, 24.606], [5.033, 4.828, 19.139], [6.78, 4.966, 23.078], [3.281, 10.216, 23.084], [6.711, 2.406, 20.758], [5.14, -0.188, 18.8], [10.004, 8.578, 17.205], [9.225, 4.019, 14.968], [3.276, -0.16, 20.841], [1.534, 9.095, 22.786], [8.532, 7.633, 24.174], [6.767, -0.111, 20.926], [3.28, 6.342, 24.55], [10.281, 1.092, 24.55], [5.028, 3.848, 22.784], [3.326, 7.636, 20.56], [6.781, 8.782, 24.603], [4.718, 4.61, 14.958], [6.748, 7.666, 20.578], [9.414, 9.8, 13.142], [-0.21, 2.918, 17.195], [2.751, 4.239, 14.032], [8.853, 2.693, 16.136], [6.444, 4.582, 14.926], [1.148, 4.536, 13.285], [0.872, 7.82, 14.881], [8.918, 0.982, 15.64], [3.325, 3.099, 17.463], [10.188, 9.104, 18.929], [0.267, 5.7, 14.937], [4.14, 1.506, 17.578], [7.658, 3.044, 17.437], [6.925, 2.898, 15.014], [7.082, 5.529, 13.479], [8.93, 2.932, 19.699], [9.635, 9.503, 15.141], [1.457, 8.348, 19.098], [3.479, 2.368, 20.414], [2.356, 5.465, 15.319], [2.175, 8.98, 15.434], [2.788, 0.533, 18.396], [8.285, 5.322, 18.799], [1.098, -0.106, 15.546], [3.082, 8.65, 16.987], [2.609, 2.748, 14.836], [8.583, 7.741, 18.909], [4.062, 4.281, 12.532], [5.537, 2.212, 18.602], [3.273, 9.246, 14.166], [0.467, 0.188, 18.697]]}, "run_times": ["melt and quench of 2 cells with the learned potential PET-MAD, 64 runs (173 atoms): 2,756 to 6,761 s each on 4 vCPUs (AMD EPYC, Intel Xeon).", "r²SCAN relaxation, 127 runs (173 atoms): 136 to 1,190 s each on 16 vCPUs (AMD EPYC, Intel Xeon).", "HSE06 single point, 4 runs (173 atoms): 491 to 932 s each on 16 vCPUs (AMD EPYC, Intel Xeon)."]}